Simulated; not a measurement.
{"formula": "NaSi", "space_group": "C2/c", "property": "point defect", "of": {"defect": "Na vacancy", "site": ["Na", "8f", 0.1348, 0.0907, 0.4563]}, "method": {"name": "HSE06 supercell at one k-point, with the atoms held where r²SCAN left them after a search in PBEsol, and corrected for its size", "program": "VASP 6.6.1, with our DFT code for the band gap and the permittivities, and pydefect 0.10.1 for the correction"}, "notes": ["Charges from +3 to −1 were calculated, in a supercell of 48 atoms whose images lie 11.1 Å apart. There, at one mean-value k-point, away from Γ, VASP relaxed twelve defect structures with PBEsol, and then, with r²SCAN, the best at each charge that the defect held. A relaxation stops, often at its first step in the second functional, once it is predicted to gain under 4 meV more in the first or 8 meV in the second, and that gain is counted. One that runs out of steps may have up to 50 meV left. The size correction (after Kumagai and Oba) uses a static permittivity of 12.3 to 16.2 by axis. Of two sites it is on the one that is lowest at a charge of +1, by 0.21 eV in PBEsol. Its other charges were started only there, and on another site its levels may differ.", "The remaining notes are on the crystal's structure and ground state.", "The gap in r²SCAN is typically 20 to 30% too narrow, by our tests."], "caution": "Some of these results are doubtful; see the notes after them.", "values": {"host_band_gap_eV": 1.68, "stable_charges": [0, -1], "transition_levels": [{"charges": "0/-1", "above_valence_band_eV": null, "below_conduction_band_eV": null}]}, "structure": {"cell": {"a": 12.096, "b": 6.43, "c": 11.062, "beta": 118.26}, "sites": [["Na", "8f", 0.1348, 0.0907, 0.4563], ["Na", "8f", 0.1455, 0.3358, 0.1439], ["Si", "8f", 0.0644, 0.1973, 0.6912], ["Si", "8f", 0.0951, 0.4557, 0.8583]], "relaxed_in": "r²SCAN", "starting_structure": "a measured one from the Crystallography Open Database"}, "ground_state": {"method": "r²SCAN", "program": "our DFT code", "energy_above_hull_meV_per_atom": 0, "magnetic_order": "none"}, "notes_on_the_results": {"notes": ["VASP then ran HSE06 on three of the defect's structures and on the perfect cell, with the atoms held. Those are the states that were stable in r²SCAN or might become so, and the hybrid hasn't tested any other charge. The valence-band top is the perfect cell's highest level, moved by r²SCAN's step from its k-point to the true top, and the gap of 1.7 eV is HSE06's by our DFT code.", "A carrier that is widely spread in r²SCAN isn't shown to be localised in the hybrid. In so small a cell its exchange with itself and the size correction then make its level too deep, so that isn't settled. In our tests such acceptors came out 0.15 to 0.35 eV deeper than measured.", "As the Fermi level rises through the gap, the defect's charge goes from 0 to −1. (0/−1) isn't settled, and came out 0.13 eV above the valence-band top and 1.55 eV below the conduction-band bottom. No positive state was found to be stable in the gap (though the crossing (+1/0) lies only 0.17 eV inside the valence band).", "Counting from the valence-band top, the study from r²SCAN's energies, in the same gap, has (0/−1) shallow, about 0.047 eV from the valence-band top by a hydrogen-like model.", "At a charge of 0, with one unpaired electron and 58% of the atoms' spin on four Si, its 5 nearest Si (at first 2.86 to 3.22 Å away) move by up to 0.2 Å outwards and 0.2 Å inwards, and its 3 nearest Na (at first 3.22 to 3.41 Å away) move about 0.4 Å inwards. At a charge of −1, its 5 nearest Si (at first 2.86 to 3.22 Å away) move by up to 0.1 Å outwards and 0.2 Å inwards, and its 3 nearest Na (at first 3.22 to 3.41 Å away) move about 0.4 Å inwards."], "on_the_method": {"known_error": "This sort of defect wasn't checked systematically, but donors' levels deeper than 0.1 eV were 0.3 eV from measured ones on average, and anion vacancies' 0.5 eV."}}, "run_times": {"this_property": ["Our DFT code, r²SCAN single point (16 atoms, 24 k-points): 5 s on 4 vCPUs (AMD EPYC).", "Our DFT code, HSE06 single point with band energies (16 atoms, 60 k-points, bands at 4 k-points): 2.6 min on 32 vCPUs (Intel Xeon).", "Our DFT code, r²SCAN single point with band energies (16 atoms, 60 k-points, bands at 4 k-points): 8 s on 4 vCPUs (AMD EPYC 9R45).", "Our DFT code, r²SCAN DFPT Γ-point phonons, permittivity and Born charges with their ground state (16 atoms, 48 k-points, further k-points of its own for the field's response): 78 s on 16 vCPUs (AMD EPYC).", "pydefect, finite-size charge corrections, 15 runs: 2 to 3 s each on 4 vCPUs (AMD EPYC), summing to 35 s.", "Its runs, timed or not, include those on the perfect crystal, and the semilocal search for the defect's structures."]}}